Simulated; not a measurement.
{"formula": "MgZrN2", "space_group": "R-3m", "property": "point defect", "of": {"defect": "Mg on Zr's site"}, "method": {"name": "HSE06 supercell at one k-point, with the atoms held where r²SCAN left them after a search in PBEsol, and corrected for its size", "program": "VASP 6.6.1, with our DFT code for the band gap and the permittivities, and pydefect 0.10.1 for the correction"}, "notes": ["Charges from 0 to −2 were calculated, in a supercell of 60 atoms whose images lie 9.6 Å apart. There, at one mean-value k-point, away from Γ, VASP relaxed nine defect structures with PBEsol, and then, with r²SCAN, the best at each charge that the defect held. A relaxation stops, often at its first step in the second functional, once it is predicted to gain under 4 meV more in the first or 8 meV in the second, and that gain is counted. One that runs out of steps may have up to 50 meV left. The size correction (after Kumagai and Oba) uses a static permittivity of 24 to 62 by axis.", "Only the nearest neighbours are listed, so longer bonds may be left out.", "A shallow level's depth isn't the hybrid's own, since the model takes its mass and permittivity from the study in r²SCAN.", "The remaining notes are on the crystal's structure and ground state.", "The gap in r²SCAN is typically 20 to 30% too narrow, by our tests."], "caution": "Some of these results are doubtful; see the notes after them.", "structure": {"cell": {"a": 3.214, "c": 15.383}, "sites": [["Mg", "3a", 0, 0, 0], ["Zr", "3b", 0, 0, 0.5], ["N", "6c", 0, 0, 0.2461]], "relaxed_in": "r²SCAN", "starting_structure": "a calculated one from the Alexandria database"}, "values": {"host_band_gap_eV": 2.04, "stable_charges": [0, -1, -2], "further_charges_may_be_stable": true, "transition_levels": [{"charges": "0/-1", "above_valence_band_eV": 0.0, "below_conduction_band_eV": 2.04, "kind": "shallow acceptor"}, {"charges": "-1/-2", "above_valence_band_eV": 0.02, "below_conduction_band_eV": 2.02, "kind": "shallow acceptor"}]}, "ground_state": {"method": "r²SCAN", "program": "our DFT code", "energy_above_hull_meV_per_atom": 11, "magnetic_order": "none"}, "notes_on_the_results": {"notes": ["VASP then ran HSE06 on two of the defect's structures and on the perfect cell, with the atoms held. Those are the states that were stable in r²SCAN or might become so, and the hybrid hasn't tested any other charge. The valence-band top is the perfect cell's highest level, moved by r²SCAN's step from its k-point to the true top, and the gap of 2.0 eV is HSE06's by our DFT code.", "As the Fermi level rises through the gap, the defect's charge goes from 0 to −1, then −2. (0/−1) is shallow: no deeper state of its hole was found, and a hydrogen-like model with a calculated band mass of 0.72 free-electron masses binds it by under 0.01 eV. (−1/−2) is shallow: no deeper state of its hole was found, and a hydrogen-like model with a calculated band mass of 0.72 free-electron masses binds it by roughly 0.019 eV. No positive state was found to be stable in the gap.", "Counting from the valence-band top, the study from r²SCAN's energies, in the same gap, has (0/−1) shallow, under 0.01 eV from the valence-band top by a hydrogen-like model; (−1/−2) shallow, about 0.019 eV from the valence-band top by a hydrogen-like model.", "At a charge of −2, it has 6 N at 2.27 Å, where Zr had 6 N at 2.22 Å.", "In HSE06 some of the charge is in a band at a charge of −1, so that state is left out.", "No run was made at a positive charge, since the search stops where PBEsol shows no level of the defect's own for more holes, so such a state isn't ruled out.", "These further numbers aren't settled. A state at a charge of −1 isn't counted, since some of the charge is in a band. If it is counted, then by HSE06's own states, at −1 and −2, (−1/−2) lies 0.16 eV above the valence-band top. The energy of so spread a hole depends on the cell. At its one k-point, the perfect crystal's highest filled level lies 0.17 eV below the valence-band top, and the hole gains up to 0.19 eV by exchange with itself.", "The remaining notes are on the crystal's structure and ground state.", "The crystal lies 11 meV per atom above another structure of this formula, one from the Materials Project in space group I4_1/amd."], "on_the_method": {"known_error": "This sort of defect wasn't checked systematically, but donors' levels deeper than 0.1 eV were 0.3 eV from measured ones on average, and anion vacancies' 0.5 eV."}}, "run_times": {"this_property": ["Our DFT code, r²SCAN single point (4 atoms, 196 k-points): 5 s on 4 vCPUs (AMD EPYC).", "Our DFT code, HSE06 single point with band energies (4 atoms, 432 k-points, bands at 2 k-points): 21 s on 16 vCPUs (AMD EPYC).", "Our DFT code, r²SCAN single point with band energies (4 atoms, 500 k-points, bands at 4 k-points): 5 s on 4 vCPUs (AMD EPYC).", "Our DFT code, r²SCAN DFPT Γ-point phonons, permittivity and Born charges with their ground state (4 atoms, 338 k-points, further k-points of its own for the field's response): 26 s on 4 vCPUs (AMD EPYC).", "pydefect, finite-size charge corrections, 10 runs: 2 to 3 s each on 4 vCPUs, summing to 21 s.", "Its runs, timed or not, include those on the perfect crystal, and the semilocal search for the defect's structures."]}}